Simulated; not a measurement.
{"material": "amorphous SiO₂/largely crystalline HfO₂ with an oxide layer of 50% Po and 50% Ta", "family": "dipole layers between amorphous silica and largely crystalline hafnia", "design": {"dopant": "Po", "codopant": "Ta", "share": 50}, "added_cations_1e14_per_cm2": {"Po": 3.63, "Ta": 3.63}, "method": "Learned potentials made this structure. NEP89 quenched the two films, and PET-MAD relaxed them, and then, with every mass set to 25 u, melted the middle of the stack at 5000 K, held it at 3200 K for 4.5 ps, cooled it to 1400 K in 9 ps and then to 100 K, and relaxed it. r²SCAN at 500 eV (PAW, Γ point, dipole correction) then relaxed it for up to 12 steps, towards 0.12 eV/Å. Atoms tagged 0 stayed where the potentials put them, and those tagged 2 moved as one body. The undoped stacks' and crystalline oxides' values were calculated beforehand in the DFT code, with the same PAW files. A threshold shift is the vacuum step of a blank, which is the same stack with a layer of HfO₂, less this stack's.", "check_against_measurements": "This method missed its check: for six elements, differences between mean shifts were 0.32 V off, where 0.25 was allowed and predicting no change gives 0.44. That supports a large change's direction, and not its size. The other quantities are unchecked. No measured shift was compared for Po.", "limits": "There is no silicon channel, gate metal or fixed charge, and the layer was put at the interface by hand. The potentials have no explicit long-range electrostatics. PET-MAD's energies favour large dipoles more than r²SCAN's do, so it probably exaggerates differences between layers. The slab's free faces can set its gap. The melt's height is fixed by an assumed volume for each oxide, which the added thickness mostly repeats.", "note": "This is one small glass. Its step scatters from glass to glass by 0.6 to 1.2 V, depending on the layer, so only the mean of many is a prediction. A state's shares are as the DFT code divides it among the atoms, and another division would give other shares.", "zero_of_the_shifts": "The blank only adds HfO₂ to HfO₂, which should shift nothing, yet its vacuum step lies 0.26 ± 0.05 V from that of the stack with no layer, for an unknown cause. So the zero of these shifts is unsure by about that much, and those from the blank were mostly more negative than the measured ones.", "threshold_shift_of_all_cells_V": {"mean": -0.796, "standard_error": 0.076, "cells": 125, "mean_from_the_stack_with_no_layer": -0.512}, "r2SCAN": {"vacuum_step_hafnia_less_silica_eV": -0.902, "slab_gap_eV": 3.217, "highest_filled_state_shares": {"O": 0.96, "Si": 0.0, "Hf": 0.03, "Po": 0.01, "Ta": 0.0}, "lowest_empty_state_shares": {"O": 0.44, "Si": 0.0, "Hf": 0.02, "Po": 0.41, "Ta": 0.14}, "threshold_shift_V": -0.775, "largest_force_left_eV_per_angstrom": 0.099, "dopants": {"Po": {"effective_coordination_number": 3.7, "oxygen_bond_angstrom": 2.094, "share_of_its_oxygens_on_Si": 0.21, "share_of_its_oxygens_on_Hf": 0.21}, "Ta": {"effective_coordination_number": 4.99, "oxygen_bond_angstrom": 1.942, "share_of_its_oxygens_on_Si": 0.05, "share_of_its_oxygens_on_Hf": 0.62}}, "Si_O_Si_bridges": 46, "oxygens_on_one_Si": 4, "O_O_bonds": 0}, "structure_from_the_learned_potentials": {"cell_angstrom": [10.5, 10.5, 30.0], "elements": "O O O O Si O O Si Si Si O O Si O O O O Si Si O O O O O Si Si O Si O O O O O Si Si Si O Si Si Si Si O O O O O O Si O O O O O O O O O O Si Si Si O O Si O O Si O O O Si O O O Hf O O Hf O O O Hf O O Hf O Hf Hf O O O O Hf Hf Hf O O O Hf Hf O O O O O O O Hf Hf Hf Hf O O Hf Hf O O O O Hf O O Hf Hf O Hf O Hf O O O Hf O O O O O O Hf O O O O O O O Po Ta O O O O Ta Po O O Ta O Po O Ta O O Po O O O O O O", "tags": "01001011111001110110111010011010100000000111001001101010000100000110111021211212122221222112111221122222221111111222111112112112121212122222121111111111111111111111111111", "positions_angstrom": [[6.782, 2.084, 7.561], [7.862, 8.606, 10.649], [2.41, 1.189, 8.358], [6.141, 0.869, 5.321], [1.724, 5.032, 12.159], [6.708, 7.78, 6.589], [5.966, 7.487, 12.047], [10.472, 0.879, 11.491], [10.409, 5.237, 9.883], [6.953, 8.812, 11.991], [0.374, 4.508, 12.872], [4.824, 8.987, 5.442], [7.979, 6.825, 7.008], [4.098, 3.595, 10.026], [4.689, 6.159, 9.961], [2.223, 6.497, 12.697], [10.348, 5.186, 8.243], [2.474, 0.386, 9.783], [8.357, 7.252, 9.904], [9.706, 1.882, 7.963], [1.422, 1.069, 10.808], [2.414, 0.343, 17.347], [9.781, 6.667, 10.385], [5.014, 4.557, 7.758], [5.259, 0.828, 11.17], [10.426, 5.354, 6.627], [1.465, 5.712, 6.176], [9.614, 3.653, 12.253], [2.122, 9.354, 9.399], [2.702, 5.34, 8.453], [9.587, 4.029, 10.637], [10.083, 3.88, 6.071], [10.105, 2.091, 12.481], [9.359, 0.531, 8.798], [7.016, 2.098, 5.948], [4.957, 0.007, 6.049], [5.346, 5.989, 5.499], [6.513, 0.741, 8.418], [1.21, 9.049, 8.081], [5.143, 7.518, 6.109], [9.977, 2.309, 6.417], [7.254, 6.102, 10.262], [10.399, 9.929, 12.201], [1.385, 5.186, 10.578], [9.336, 6.486, 6.132], [7.905, 10.429, 8.436], [3.858, 0.318, 10.586], [2.366, 6.455, 7.326], [0.948, 1.643, 6.082], [2.71, 3.531, 16.251], [6.153, 1.228, 9.901], [7.331, 5.355, 7.197], [10.364, 7.98, 13.973], [8.602, 1.874, 5.608], [2.962, 3.981, 12.34], [1.222, 7.476, 7.872], [6.362, 3.542, 5.548], [3.753, 7.246, 6.972], [2.174, 0.802, 6.762], [5.864, 6.155, 11.093], [5.979, 4.816, 6.478], [10.334, 9.829, 8.357], [5.356, 10.391, 7.647], [4.13, 4.898, 9.074], [1.809, 9.721, 6.734], [8.221, 3.871, 12.984], [4.368, 3.636, 11.632], [3.577, 0.885, 5.942], [9.346, 0.888, 10.346], [5.529, 4.774, 11.924], [9.608, 9.309, 13.482], [8.545, 7.534, 8.327], [7.653, 5.543, 22.852], [4.201, 4.465, 18.949], [2.401, 6.662, 23.149], [5.995, 6.902, 20.993], [2.525, 5.704, 17.338], [9.403, 1.41, 23.15], [0.685, 9.721, 19.033], [7.65, 8.069, 22.66], [4.046, 1.762, 18.82], [4.151, 4.078, 24.249], [4.143, 2.822, 22.666], [5.901, 8.035, 24.612], [2.4, 1.413, 23.15], [9.308, 6.898, 20.956], [5.903, 6.661, 23.144], [4.15, 9.328, 24.247], [2.404, 5.228, 24.679], [7.531, 5.112, 15.338], [6.026, 10.153, 11.983], [0.648, 8.068, 22.663], [7.658, 8.306, 20.497], [0.935, 4.543, 16.66], [4.144, 3.026, 20.472], [5.904, 5.227, 24.673], [0.649, 2.819, 22.668], [5.923, 9.414, 20.787], [5.976, 0.388, 19.319], [5.902, 1.411, 23.149], [9.402, 2.783, 24.621], [2.399, 8.035, 24.618], [5.901, 10.475, 24.675], [2.402, 10.477, 24.677], [4.151, 0.296, 22.857], [7.651, 2.819, 22.665], [7.081, 7.933, 16.03], [9.46, 5.654, 19.29], [7.668, 3.104, 20.544], [0.678, 3.044, 20.524], [4.134, 8.376, 20.598], [3.918, 7.044, 15.7], [0.682, 6.885, 19.168], [0.651, 9.324, 24.248], [7.652, 9.323, 24.246], [9.402, 10.474, 24.677], [9.743, 10.492, 14.585], [4.069, 9.79, 19.116], [7.65, 9.712, 19.009], [9.366, 0.417, 19.328], [9.428, 1.676, 21.006], [7.652, 0.294, 22.859], [2.469, 5.733, 19.349], [5.863, 5.609, 19.411], [9.4, 8.032, 24.615], [0.637, 8.314, 20.567], [0.655, 4.378, 18.746], [7.653, 4.077, 24.245], [7.634, 1.71, 19.15], [9.4, 5.226, 24.675], [4.589, 4.922, 14.553], [0.652, 4.076, 24.252], [2.354, 9.481, 20.803], [5.9, 2.786, 24.617], [9.446, 5.782, 17.165], [0.652, 0.292, 22.857], [0.653, 5.541, 22.859], [2.4, 2.786, 24.622], [9.403, 6.66, 23.146], [4.143, 8.071, 22.663], [9.391, 9.42, 20.781], [4.15, 5.545, 22.858], [7.641, 4.546, 19.041], [2.423, 6.968, 21.049], [8.036, 8.979, 13.185], [4.146, 9.809, 15.386], [1.867, 7.478, 14.432], [2.289, 0.341, 19.305], [5.7, 0.299, 17.254], [4.978, 2.178, 12.079], [1.072, 5.85, 15.162], [7.665, 6.993, 18.79], [4.149, 4.85, 16.322], [4.044, 1.288, 16.529], [5.44, 3.357, 16.377], [9.336, 0.654, 17.296], [9.356, 1.46, 15.701], [5.8, 5.829, 17.28], [4.983, 8.502, 16.664], [5.782, 1.652, 20.965], [7.612, 6.323, 16.781], [5.872, 4.148, 20.83], [7.663, 2.067, 15.3], [6.542, 3.624, 14.409], [10.47, 2.933, 15.859], [9.488, 4.18, 20.712], [4.171, 7.001, 19.145], [2.48, 1.615, 20.929], [2.386, 4.181, 20.717], [0.727, 1.657, 19.108]]}, "structure_after_r2SCAN": {"cell_angstrom": [10.5, 10.5, 30.0], "elements": "O O O O Si O O Si Si Si O O Si O O O O Si Si O O O O O Si Si O Si O O O O O Si Si Si O Si Si Si Si O O O O O O Si O O O O O O O O O O Si Si Si O O Si O O Si O O O Si O O O Hf O O Hf O O O Hf O O Hf O Hf Hf O O O O Hf Hf Hf O O O Hf Hf O O O O O O O Hf Hf Hf Hf O O Hf Hf O O O O Hf O O Hf Hf O Hf O Hf O O O Hf O O O O O O Hf O O O O O O O Po Ta O O O O Ta Po O O Ta O Po O Ta O O Po O O O O O O", "tags": "01001011111001110110111010011010100000000111001001101010000100000110111021211212122221222112111221122222221111111222111112112112121212122222121111111111111111111111111111", "positions_angstrom": [[6.782, 2.084, 7.561], [7.888, 8.601, 10.657], [2.41, 1.189, 8.358], [6.141, 0.869, 5.321], [1.738, 5.011, 12.18], [6.708, 7.78, 6.589], [5.998, 7.475, 12.049], [10.475, 0.853, 11.5], [10.423, 5.23, 9.89], [6.983, 8.801, 12.001], [0.387, 4.485, 12.888], [4.824, 8.987, 5.442], [7.979, 6.825, 7.008], [4.1, 3.599, 10.032], [4.697, 6.158, 9.959], [2.238, 6.442, 12.801], [10.348, 5.186, 8.243], [2.482, 0.378, 9.783], [8.369, 7.247, 9.905], [9.706, 1.882, 7.963], [1.423, 1.04, 10.808], [2.569, 0.074, 17.518], [9.792, 6.661, 10.382], [5.014, 4.557, 7.758], [5.272, 0.82, 11.173], [10.426, 5.354, 6.627], [1.465, 5.712, 6.176], [9.63, 3.632, 12.262], [2.137, 9.347, 9.388], [2.702, 5.34, 8.453], [9.604, 4.024, 10.648], [10.083, 3.88, 6.071], [10.118, 2.074, 12.477], [9.359, 0.531, 8.798], [7.016, 2.098, 5.948], [4.957, 0.007, 6.049], [5.346, 5.989, 5.499], [6.513, 0.741, 8.418], [1.21, 9.049, 8.081], [5.143, 7.518, 6.109], [9.977, 2.309, 6.417], [7.264, 6.098, 10.252], [10.401, 9.919, 12.236], [1.397, 5.195, 10.599], [9.336, 6.486, 6.132], [7.905, 10.429, 8.436], [3.865, 0.321, 10.591], [2.366, 6.455, 7.326], [0.948, 1.643, 6.082], [2.76, 3.436, 16.213], [6.157, 1.225, 9.901], [7.331, 5.355, 7.197], [10.418, 7.938, 13.985], [8.602, 1.874, 5.608], [2.983, 3.962, 12.348], [1.222, 7.476, 7.872], [6.362, 3.542, 5.548], [3.753, 7.246, 6.972], [2.174, 0.802, 6.762], [5.879, 6.148, 11.089], [5.979, 4.816, 6.478], [10.334, 9.829, 8.357], [5.356, 10.391, 7.647], [4.13, 4.898, 9.074], [1.809, 9.721, 6.734], [8.236, 3.832, 13.004], [4.393, 3.635, 11.636], [3.577, 0.885, 5.942], [9.352, 0.869, 10.35], [5.551, 4.77, 11.921], [9.641, 9.267, 13.518], [8.545, 7.534, 8.327], [7.759, 5.291, 23.008], [4.287, 4.246, 19.132], [2.507, 6.41, 23.304], [6.094, 6.663, 21.138], [2.626, 5.529, 17.467], [9.509, 1.158, 23.306], [0.776, 9.479, 19.18], [7.757, 7.817, 22.816], [4.139, 1.568, 18.972], [4.257, 3.826, 24.404], [4.249, 2.57, 22.821], [6.008, 7.782, 24.767], [2.507, 1.161, 23.306], [9.405, 6.658, 21.096], [6.009, 6.408, 23.299], [4.257, 9.075, 24.402], [2.51, 4.976, 24.834], [7.639, 4.984, 15.451], [6.046, 10.14, 11.976], [0.754, 7.816, 22.818], [7.762, 8.071, 20.665], [1.01, 4.421, 16.789], [4.243, 2.803, 20.644], [6.011, 4.974, 24.828], [0.756, 2.567, 22.823], [6.04, 9.182, 20.962], [6.094, 0.154, 19.498], [6.008, 1.159, 23.304], [9.508, 2.531, 24.776], [2.505, 7.783, 24.774], [6.008, 10.223, 24.831], [2.509, 10.225, 24.832], [4.257, 0.044, 23.012], [7.757, 2.566, 22.82], [7.114, 7.773, 16.191], [9.561, 5.414, 19.436], [7.771, 2.876, 20.707], [0.777, 2.801, 20.68], [4.247, 8.136, 20.761], [3.946, 6.906, 15.785], [0.778, 6.654, 19.313], [0.757, 9.072, 24.403], [7.758, 9.071, 24.401], [9.508, 10.221, 24.832], [9.778, 10.417, 14.656], [4.194, 9.579, 19.31], [7.755, 9.475, 19.163], [9.47, 0.182, 19.475], [9.539, 1.438, 21.149], [7.758, 0.042, 23.014], [2.576, 5.498, 19.496], [5.954, 5.376, 19.556], [9.507, 7.78, 24.77], [0.728, 8.07, 20.72], [0.759, 4.152, 18.867], [7.759, 3.825, 24.401], [7.736, 1.486, 19.316], [9.507, 4.974, 24.83], [4.736, 4.815, 14.59], [0.758, 3.823, 24.407], [2.446, 9.236, 20.95], [6.007, 2.534, 24.772], [9.515, 5.577, 17.314], [0.758, 0.04, 23.013], [0.76, 5.289, 23.014], [2.506, 2.534, 24.778], [9.51, 6.408, 23.301], [4.249, 7.819, 22.818], [9.493, 9.188, 20.938], [4.257, 5.293, 23.013], [7.736, 4.318, 19.199], [2.534, 6.722, 21.188], [8.061, 8.95, 13.207], [4.305, 9.693, 15.48], [1.849, 7.363, 14.544], [2.386, 0.093, 19.468], [5.801, 0.111, 17.429], [5.006, 2.174, 12.079], [1.045, 5.776, 15.301], [7.742, 6.773, 18.928], [4.214, 4.704, 16.342], [4.164, 1.101, 16.747], [5.458, 3.197, 16.425], [9.401, 0.482, 17.431], [9.421, 1.33, 15.853], [5.88, 5.626, 17.398], [5.037, 8.339, 16.756], [5.88, 1.422, 21.119], [7.678, 6.166, 16.938], [5.974, 3.922, 20.982], [7.754, 1.989, 15.411], [6.659, 3.538, 14.497], [10.552, 2.783, 16.014], [9.599, 3.946, 20.854], [4.281, 6.792, 19.28], [2.589, 1.366, 21.079], [2.47, 3.942, 20.869], [0.838, 1.42, 19.255]]}, "run_times": ["melt and quench of 2 cells with the learned potential PET-MAD, 64 runs (170 atoms): 2,126 to 9,686 s each on 4 vCPUs (AMD EPYC, Intel Xeon).", "r²SCAN relaxation, 126 runs (170 atoms): 477 to 2,727 s each on 16 vCPUs (AMD EPYC, Intel Xeon).", "HSE06 single point, 4 runs (170 atoms): 732 to 1,342 s each on 16 vCPUs (AMD EPYC, Intel Xeon)."]}